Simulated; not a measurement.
{"formula": "RbYCdCl6", "space_group": "P-31c", "property": "effective masses", "method": {"name": "r²SCAN+rVV10 without spin–orbit coupling or phonons, as the bare bands' conductivity masses, averaged over each edge's carriers at 300 K", "program": "The DFT code and BoltzTraP2 26.3.1", "known_error": "We have no test on bands as narrow as its holes', whose masses depend strongly on the functional, and whose real carriers often hop as small polarons, while in our tests the electrons' masses of 12 semiconductors were 8% off HSE06's."}, "notes": ["A carrier's mass is the harmonic mean over directions.", "The distance to the next band is the least at one k-point, among the states within 0.1 eV of the edge.", "Spin–orbit coupling splits a degenerate valence top, and can make the holes' density-of-states mass lighter.", "The remaining notes are on the crystal's structure and ground state.", "The gap of a halide in r²SCAN+rVV10 is typically 25 to 35% too narrow, by our tests."], "structure": {"cell": {"a": 6.864, "c": 13.908}, "sites": [["Rb", "2b", 0, 0, 0], ["Y", "2c", "1/3", "2/3", 0.25], ["Cd", "2d", "2/3", "1/3", 0.25], ["Cl", "12i", -0.001, 0.375, 0.1408]], "relaxed_in": "r²SCAN+rVV10", "starting_structure": "a calculated one from the Alexandria database"}, "values": {"electron_mass_mₑ": 1.1, "electron_masses_by_direction_mₑ": {"in the ab plane": 0.78, "along c": 5.1}, "electron_density_of_states_mass_mₑ": 1.2, "effective_density_of_conduction_states_at_300_K_per_cm3": 3.3e+19, "conduction_bottom_at": "Γ", "distance_to_the_next_conduction_band_eV": 0.0, "hole_mass_mₑ": 14, "hole_masses_by_direction_mₑ": {"in the ab plane": 10, "along c": 39}, "hole_density_of_states_mass_mₑ": 14, "effective_density_of_valence_states_at_300_K_per_cm3": 1.4e+21, "valence_top_at": "Γ", "distance_to_the_next_valence_band_eV": 0.0}, "ground_state": {"method": "r²SCAN+rVV10", "program": "dft", "energy_above_hull_meV_per_atom": 32, "magnetic_order": "none"}, "notes_on_the_results": {"notes": ["Two bands meet at the valence top, to within 5 meV."]}, "run_times": {"this_property": ["r²SCAN+rVV10 single point with band energies, 5 runs (18 atoms, 32 k-points): from 9 s (bands at 17 k-points) to 42 s (bands at 320 k-points) on 16 vCPUs, summing to 1.7 min.", "BoltzTraP2, band interpolation and Boltzmann transport (18 atoms, 16 bands, 103 irreducible k-points): 4 s on 4 vCPUs (Intel Xeon).", "Together these used 27 vCPU-minutes."]}}